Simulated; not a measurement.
{"formula": "La4AuGeN", "space_group": "Cmcm", "property": "plasma frequency and Fermi velocity", "method": {"name": "r²SCAN", "program": "The DFT code and BoltzTraP2 26.3.1", "known_error": "In our tests on 28 metals, its plasma frequencies missed the measured ones by 13% in the median and were mostly too high, most of all in the magnets Fe and FeSn, at 1.7 and 2.6 times the measured."}, "notes": ["BoltzTraP2 interpolated the bands from 4680 irreducible k-points. The sums over the Fermi surface are at 300 K, without spin–orbit coupling. The plasma frequency is Drude's, unscreened. All electrons are taken to have one mean free path λ, which isn't calculated. Correlations that make electrons heavier are left out."], "caution": "Some of these results are doubtful; see the notes after them.", "values": {"plasma_frequency_eV": 0.66, "rms_fermi_velocity_1e5_m_per_s": 2.06, "resistivity_times_mean_free_path_1e-16_ohm_m2": 259, "lowest_plasma_frequency_eV": 0.58, "highest_plasma_frequency_eV": 0.78, "resistivity_times_mean_free_path_along_best_axis_1e-16_ohm_m2": 204, "resistivity_times_mean_free_path_along_worst_axis_1e-16_ohm_m2": 310}, "structure": {"cell": {"a": 7.134, "b": 15.264, "c": 7.113}, "sites": [["La", "4c", 0, 0.0702, 0.25], ["La", "4c", 0, 0.4239, 0.25], ["La", "8d", 0.25, 0.25, 0], ["Au", "4c", 0, 0.8838, 0.25], ["Ge", "4c", 0, 0.6238, 0.25], ["N", "4c", 0, 0.2587, 0.25]], "relaxed_in": "r²SCAN", "starting_structure": "a calculated one from the Alexandria database"}, "ground_state": {"method": "r²SCAN", "program": "dft", "energy_above_hull_meV_per_atom": 57, "magnetic_order": "none"}, "notes_on_the_results": {"notes": ["The plasma frequency is 0.78 eV along b, 0.60 along c and 0.58 along a, with a root mean square of 0.66. On their own k-mesh, these sums have 0.11 states per eV and atom at the Fermi level.", "The resistivity times λ is 204 × 10⁻¹⁶ Ω m² along b, 289 along c and 310 along a, with a harmonic mean of 259.", "In this method it has few carriers, whose number rests on a slight overlap of the bands, so these figures are only rough.", "The remaining notes are on the crystal's structure and ground state.", "The ground state's bands, in r²SCAN, touch or overlap only slightly, and that functional can close a real gap."]}, "run_times": {"this_property": ["r²SCAN single point with band energies, 15 runs (14 atoms, 128 k-points): from 12 s (bands at 42 k-points) to 2.9 min (bands at 844 k-points) on 16 vCPUs, summing to 22 min.", "BoltzTraP2, band interpolation and Boltzmann transport, 5 runs (14 atoms, 8 bands): from 2 s (42 irreducible k-points) to 18 s (1,687 irreducible k-points) on 4 vCPUs (AMD EPYC), summing to 30 s.", "BoltzTraP2, band interpolation and Boltzmann transport (14 atoms, 8 bands, 4,680 irreducible k-points): 75 s on 32 vCPUs (AMD EPYC).", "Together these used 6.4 vCPU-hours."]}}